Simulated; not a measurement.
{"material": "amorphous Si₅₉Ca₁₈P₁₇Al₆ oxide", "nominal_atomic_percent": {"Al": 2.09, "Ca": 6.26, "O": 65.22, "P": 5.91, "Si": 20.52}, "how_its_cells_were_made": "The learned potential PET-MAD-S 1.6 cooled 6 melts of about 101 atoms (starting temperature 3700 to 4400 K) at 82 to 97 K/ps, with its pressure corrected to DFT's, to 45% of their starting temperature, and then to 300 K in a few ps. VASP, in r²SCAN+rVV10 without spin, then relaxed each glass's atoms and volume at 0 K. Springs kept the hot anions from pairing. So fast a quench leaves more disorder than a real glass has, and the composition may really crystallise or unmix.", "cell": "Number 4 of 6. One cell's values scatter about the glass's.", "atoms_in_the_cell": {"Al": 2, "Ca": 6, "O": 64, "P": 6, "Si": 20}, "structure": {"method": "A learned potential's quench, last relaxed in r²SCAN+rVV10 by our DFT code.", "cubic_cell_side_angstrom": 11.088, "positions_angstrom": {"Al": [[3.82, 9.43, 9.0], [5.98, 10.82, 4.56]], "Ca": [[10.3, 6.11, 9.87], [0.32, 4.17, 1.31], [6.59, 7.3, 8.9], [8.43, 1.7, 0.85], [5.07, 2.62, 11.08], [3.35, 6.45, 0.56]], "O": [[5.02, 5.53, 2.15], [0.62, 4.25, 9.79], [0.92, 0.51, 2.07], [5.55, 7.78, 5.42], [8.52, 2.84, 5.18], [6.76, 1.16, 5.26], [2.58, 4.66, 1.95], [1.63, 10.9, 10.78], [9.34, 0.92, 9.93], [4.56, 2.9, 2.29], [9.49, 10.36, 7.95], [4.72, 8.41, 7.84], [4.96, 10.22, 5.81], [0.56, 8.78, 0.89], [5.19, 10.14, 9.75], [7.37, 0.2, 8.51], [7.74, 6.62, 6.43], [2.99, 10.7, 8.15], [7.08, 3.07, 7.45], [3.0, 8.39, 5.93], [3.41, 0.91, 1.28], [7.4, 8.65, 10.46], [9.2, 1.71, 7.52], [9.99, 6.27, 5.11], [2.86, 1.66, 3.84], [9.43, 8.51, 3.79], [5.27, 1.55, 8.82], [0.31, 1.43, 4.43], [7.32, 9.91, 3.99], [11.0, 6.83, 2.61], [9.62, 11.07, 3.08], [3.84, 4.4, 4.34], [5.61, 5.3, 6.07], [2.41, 2.22, 8.82], [0.94, 6.38, 0.44], [8.29, 9.5, 1.56], [9.16, 7.33, 0.63], [7.11, 3.42, 11.03], [2.32, 7.6, 2.17], [2.73, 8.61, 10.2], [9.42, 4.35, 0.16], [0.58, 0.45, 8.22], [5.09, 0.37, 3.21], [9.9, 6.86, 7.83], [6.5, 0.9, 11.02], [6.93, 6.21, 3.88], [6.21, 3.43, 4.44], [0.25, 9.14, 9.41], [6.73, 7.54, 1.54], [3.25, 4.21, 10.24], [3.14, 5.23, 7.88], [1.89, 10.44, 4.75], [10.27, 2.41, 2.15], [4.63, 6.22, 9.77], [0.81, 8.04, 4.62], [7.58, 1.99, 2.97], [7.65, 5.71, 10.12], [1.6, 2.4, 0.21], [5.23, 4.07, 8.84], [9.29, 4.46, 6.98], [2.15, 1.44, 6.36], [0.61, 9.32, 6.8], [7.59, 5.13, 1.6], [4.64, 2.91, 6.52]], "P": [[4.0, 5.04, 9.04], [7.97, 8.22, 0.69], [7.28, 2.28, 4.38], [7.95, 4.68, 0.11], [0.96, 7.4, 1.58], [8.87, 0.57, 8.57]], "Si": [[4.54, 8.75, 6.26], [1.81, 0.96, 4.87], [4.01, 1.38, 2.74], [3.91, 4.37, 2.72], [1.83, 3.28, 9.9], [2.1, 0.91, 7.89], [10.54, 7.41, 4.11], [6.12, 0.31, 9.61], [4.99, 3.99, 5.38], [0.01, 10.04, 8.08], [10.77, 1.14, 2.95], [9.31, 6.08, 6.61], [5.56, 2.8, 7.85], [8.56, 3.04, 6.81], [1.61, 9.07, 5.54], [6.48, 6.5, 5.41], [1.33, 9.32, 10.61], [6.56, 6.12, 2.32], [8.64, 9.77, 3.15], [1.84, 0.91, 0.83]]}}, "density": {"method": "The volume that VASP's r²SCAN+rVV10 gave after the learned potential's quench.", "known_error": "It was 4% from the measured density (root mean square) in 45 oxide glasses and dense films.", "g_per_cm3": 2.52}, "thermal_conductivity": {"method": "Calculated by the harmonic theory of Allen and Feldman, in r²SCAN+rVV10 without spin, by our plane-wave PAW DFT code. That relaxed the cell's atoms again at its volume, to 0.003 eV/Å, and found its force constants by perturbation theory, at 500 eV and Γ. They were interpolated to 4×4×4 wavevectors, with the long-ranged forces of the Born charges. A mode's diffusivity sums its couplings to the others by the heat flux, and we gave that sum's delta function a Gaussian's standard deviation of 1.5 meV, which is four spacings of the lower half of the modes. The modes have Bose–Einstein statistics, and the structure is frozen at every temperature. Anharmonicity, the long free paths of sound waves, any electrons' heat and a film's interfaces are left out.", "known_error": "It usually reads low, and it failed its check on films. For about 55 bulk oxide glasses at room temperature, it gave a median 0.8 of the measured value, and 0.65 to 1.1 for eight in ten. About a quarter of those were measured as diffusivities, which we multiplied by our own heat capacities. For 19 oxide and nitride films the median was 0.8 too, but that range was 0.5 to 1.6, and it predicted the changes between one laboratory's films no better than assuming none. In–Zn and In–Ga–Zn oxides read 0.45 to 0.75, and no oxide of Hf or Zr could be checked. Other temperatures are nearly unchecked, and the cold values can be much lower still, as Si₃N₄'s was at 100 K.", "at_300_k_w_per_m_k": 0.791, "along_x_y_and_z_at_300_k_w_per_m_k": [0.868, 0.718, 0.787], "by_temperature_w_per_m_k": {"100 K": 0.424, "150 K": 0.571, "200 K": 0.669, "250 K": 0.739, "300 K": 0.791, "400 K": 0.864, "500 K": 0.911, "600 K": 0.941}}, "dielectric_response": {"method": "Perturbation theory in r²SCAN+rVV10 by our DFT code, on a shifted 2×2×2 mesh, with the ions' part from the harmonic modes at Γ. One soft mode can dominate that part in a cell.", "known_error": "These weren't themselves checked against measurements. In 356 oxide cells both constants were a median 2% above those of a method in VASP, whose static constant erred by about 25% against measured oxides. That one was 1.6 to 1.8 times too high for five of nine films with much La or Zr, and only 0.4 to 0.6 of the four highest measured constants, those of Nb₂O₅, SrTa₂O₆, LaLuO₃ and a bismuth borate.", "electronic_dielectric_constant": 2.35, "static_dielectric_constant": 5.57, "mean_born_charges_e": {"Al": 2.73, "Ca": 2.38, "O": -1.63, "P": 3.33, "Si": 3.24}}, "run_times": ["r²SCAN+rVV10 relaxation, perturbation theory with a field and Allen–Feldman sums in our DFT code (98 atoms): 483 s on 16 vCPUs (AMD EPYC)."]}